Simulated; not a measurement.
{"formula": "AlN", "space_group": "P6_3mc", "property": "point defect", "of": {"defect": "Ti on Al's site", "site": ["Al", "2a", 0, 0, 0]}, "method": {"name": "r²SCAN supercell at one k-point, searched from several starting structures in PBEsol, relaxed in VASP, given its energies by single points in our DFT code, corrected for its size, and set against HSE06's band edges", "program": "VASP 6.6.1 for the supercells' structures, with our DFT code for their energies, our DFT code for the band edges and the permittivity, and pydefect 0.10.1 for the correction", "known_error": "Twenty-nine levels of Ti to Cu, nearly all in tetrahedral semiconductors, were 0.2 eV from measured ones on average, but both in gaps of over 3.5 eV were 0.8 too high; formation energies were 0.5 eV off for Schottky and Frenkel pairs, nearly all in halides, and a like calculation of neutral oxygen vacancies was 0.8 eV off. All those tests but the oxygen vacancies' had VASP's energies for the supercells, and not our DFT code's. The cells weren't relaxed again in our DFT code, which would usually change the energies only slightly. A capture's relaxation and emission peak are more sensitive to that."}, "notes": ["Aligned by the mean electrostatic potential, HSE06's valence-band top lies 0.67 eV below r²SCAN's, and its conduction-band bottom 0.02 eV below r²SCAN's, whose gap is 4.66 eV with the supercell's settings. Unless it is said below, a deep level stays put while those edges move, so its depth changes by that edge's shift.", "Where Ti has a partly filled d or f shell, its levels are less sure, since r²SCAN misplaces such a shell.", "Each charge's spin was chosen at a k-point that splits degenerate levels, and in PBEsol unless another came close there, so a higher one may be the true one. Only the nearest neighbours are listed, so longer bonds may be left out. HSE06 often makes so wide a gap too narrow, by a few tenths of an eV or, in the widest, by over 2 eV, so levels may lie further from one edge or both than is given, and one just inside the true gap may be missed. The edges' error also passes into the formation energies of charged states, and of those with a shallow or localised carrier.", "The remaining notes are on the crystal's structure and ground state.", "A crystal with this formula and space group has been made, but this one began from another, predicted structure, and needn't have the same arrangement of atoms.", "The gap in r²SCAN is typically 20 to 30% too narrow, by our tests."], "caution": "Some of these results are doubtful; see the notes after them.", "values": {"host_band_gap_eV": 5.31, "stable_charges": [1, 0, -1], "transition_levels": [{"charges": "+1/0", "above_valence_band_eV": 4.02, "below_conduction_band_eV": 1.28}, {"charges": "0/-1", "above_valence_band_eV": 5.03, "below_conduction_band_eV": 0.28}], "formation_energy_with_fermi_level_at_valence_band_top_eV": {"+1": -1.81, "0": 2.21, "-1": 7.25, "-2": 12.92}, "formation_energy_with_fermi_level_in_mid_gap_eV": 0.84, "growth_for_these_energies": {"favours_the_defect": "most", "chemical_potentials_from_elements_at_0_K_eV": {"Ti": -1.05, "Al": -0.41}, "in_equilibrium_with": ["solid TiN from the Materials Project"]}, "unpaired_electrons": {"+1": 0, "0": 1, "-1": 2}, "capture_of_a_carrier": {"charge_before": 0, "captures": "hole", "zero_phonon_line_eV": 4.02, "relaxation_energy_eV": 0.84, "mean_phonon_energy_meV": 82, "huang_rhys_factor": 10.3, "classical_barrier_to_nonradiative_capture_eV": 3.01, "emission_peak_if_radiative_eV": 3.18, "emission_width_at_300_K_eV": 0.64}}, "structure": {"cell": {"a": 3.097, "c": 10.034}, "sites": [["Al", "2a", 0, 0, 0], ["Al", "2b", "1/3", "2/3", 0.2489], ["N", "2a", 0, 0, 0.3105], ["N", "2b", "1/3", "2/3", 0.0605]], "relaxed_in": "r²SCAN", "starting_structure": "a calculated one from the Open Quantum Materials Database"}, "ground_state": {"method": "r²SCAN", "program": "our DFT code", "energy_above_hull_meV_per_atom": 13, "magnetic_order": "none"}, "notes_on_the_results": {"notes": ["Charges from +1 to −3 were calculated, in a supercell of 96 atoms whose images lie 10.0 Å apart. There, at one mean-value k-point, away from Γ, VASP relaxed 22 defect structures with PBEsol, and then, with r²SCAN, the best at each charge that the defect held. A relaxation stops, often at its first step in the second functional, once it is predicted to gain under 4 meV more in the first or 8 meV in the second, and that gain is counted. One that runs out of steps may have up to 50 meV left. The size correction (after Kumagai and Oba) uses a static permittivity of 7.9 to 8.5 by axis. Of two sites it is on the one that is lowest at a charge of +1, by 0.07 eV in PBEsol. Its other charges were started only there, and on another site its levels may differ.", "The formation energies and levels are from single points in our DFT code with r²SCAN, at the same k-point, on the structures that VASP relaxed: the perfect cell's and the defect's at charges of +1, 0, −1, −2 and −3. The elements' energies are our DFT code's too, as the chemical potentials are. The structures, the spins, the orbitals that decide which states count and the relaxation that follows a capture are VASP's. So are r²SCAN's own gap and band edges above.", "At a charge of +1, it has 4 N at 1.91 Å, where Al had 4 N at 1.89 Å. At a charge of 0, with one unpaired electron and 92% of the atoms' spin on one Ti, it has 4 N at 1.95 to 2.09 Å, where Al had 4 N at 1.89 Å. At a charge of −1, with two unpaired electrons and 77% of the atoms' spin on one Ti, it has 4 N at 1.94 to 2.12 Å, where Al had 4 N at 1.89 Å.", "At a charge of 0 the defect can capture a hole from the valence-band top, which frees 4.02 eV. The atoms then move, by 1.2 amu^½ Å in mass-weighted distance, and give 0.84 eV to phonons, so the emission peaks at 3.18 eV. Of that relaxation, 0.22 eV is the correction for the cell's size, mostly for the ions' polarisation beyond it. The motion and its forces are only those within the cell. By the forces that set off that motion, the phonons' mean energy is 82 meV, and so the Huang–Rhys factor is 10. That makes the band 0.62 eV wide at half its height in the cold, and 0.64 eV at 300 K. The two states' parabolas cross 3.0 eV up, which is the classical barrier to capture without light. Any error in HSE06's gap passes into these energies. Stiff modes rule the phonons' mean energy, so the Huang–Rhys factor is a lower bound. This isn't the light of a transition within Ti's own d or f shells, which wasn't calculated. In our tests in GaN, this method's emission peaks were 0.15 to 0.9 eV too low.", "With the Fermi level at the valence-band top, the formation energy is 19.05 eV at a charge of −3. By these runs that charge is never stable, and in a larger cell the defect may not keep it.", "N₂ is taken as no richer than at 1000 K and 1 bar, and all else is at 0 K. With the Fermi level less than 1.81 eV above the valence-band top its energy is below zero, so it would form until it had pushed the Fermi level back.", "The remaining notes are on the crystal's structure and ground state.", "The crystal lies 13 meV per atom above another structure of this formula, a measured one (COD 9008860) in space group P6_3mc too but with its atoms arranged differently."]}, "run_times": {"this_property": ["Our DFT code, r²SCAN single point, 7 runs: from 7 s (8 atoms, 192 k-points) to 70 s (96 atoms, 1 k-point, charged cell) on 4 vCPUs, summing to 5.3 min.", "Our DFT code, HSE06 single point (8 atoms, 72 k-points): 8 s on 16 vCPUs (AMD EPYC).", "Our DFT code, r²SCAN single point with band energies (8 atoms, 300 k-points, bands at 4 k-points): 7 s on 4 vCPUs (AMD EPYC).", "Our DFT code, r²SCAN DFPT Γ-point phonons, permittivity and Born charges with their ground state (8 atoms, 192 k-points, further k-points of its own for the field's response): 11 s on 16 vCPUs (AMD EPYC).", "pydefect, finite-size charge corrections, 27 runs: 2 to 3 s each on 4 vCPUs (AMD EPYC), summing to 61 s.", "Its runs, timed or not, include those on the perfect crystal, and any on an element, but not those behind its hull of competing phases."]}}